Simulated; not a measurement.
{"formula": "ZrPtZn11", "space_group": "C2/m", "property": "optical response and colour of a metal", "method": {"name": "r²SCAN", "program": "dft", "known_error": "In our tests on 21 metals, its reflectance near 633 nm missed the measured one by 4 percentage points in the median, but by 19 to 28 in copper, TiN and AuAl₂, and in an earlier test by 38 in VN."}, "notes": ["The spectrum is that of independent particles, without local fields or spin–orbit coupling. The free electrons' damping isn't calculated, but taken as 0.1 eV. The transitions between bands are smeared by 0.1 eV, and their lifetimes, which would smooth peaks and dips, are left out.", "A reflectance is a flat surface's at normal incidence, and the colour is that of its mirror reflection in daylight. They and ε are means over polarisations. The film is free-standing and has that mean ε, and the sunlight is AM1.5G. The sphere is far smaller than the wavelength, and a value for a range is a mean over photon energy. The dip is the lowest clear local minimum from 390 to 750 nm, and its place is only rough.", "The lowest plasmon is taken as the first energy at which ε₁ rises through zero with an ε₂ under 2, or under 5 if that zero is sharp. The strongest peak of energy loss can lie far higher. Over 8 eV ε₁ often grazes zero, so the plasmon can be many eV wide, and another zero could have counted. Its energy hasn't been tested against measurement."], "structure": {"cell": {"a": 5.083, "b": 12.3, "c": 6.626, "beta": 112.02}, "sites": [["Zr", "2a", 0, 0, 0], ["Pt", "2c", 0, 0, 0.5], ["Zn", "2d", 0, 0.5, 0.5], ["Zn", "4e", 0.25, 0.25, 0], ["Zn", "8j", 0.0989, 0.3937, 0.2092], ["Zn", "8j", 0.1675, 0.1752, 0.3503]], "relaxed_in": "r²SCAN", "starting_structure": "a calculated one from the Alexandria database"}, "values": {"unscreened_plasma_energy_of_free_electrons_eV": 4.91, "least_unscreened_plasma_energy_over_polarisations_eV": 4.27, "polarisation_of_plasmon_and_onset": "in the direction in which the crystal conducts best", "lowest_plasmon_eV": 13.38, "interband_onset_eV": null, "reflectance_percent": {"450 nm": 51, "550 nm": 54, "633 nm": 59, "650 nm": 60}, "permittivity_at_633_nm": {"ε1": -4.3, "ε2": 20}, "dip_in_reflectance": {"wavelength_nm": 480, "reflectance_percent": 50}, "interband_ε2": {"0.5 eV": 79, "0.75 eV": 65, "1 eV": 44, "1.25 eV": 32, "1.5 eV": 24, "2 eV": 19, "3 eV": 22, "5 eV": 6.6}, "plasmonic_quality_−ε1/ε2_at_633_nm": 0.22, "colour_CIELAB": {"L*": 79, "a*": 4, "b*": 3, "C*": 5}, "sunlight_absorbed_by_an_opaque_piece_percent": 36, "daylight_through_a_10_nm_film_percent": 24, "width_of_hyperbolic_range_eV": 0.0, "absorption_of_a_small_sphere_in_water_um2_per_um3": {"400 to 700 nm": 13, "700 to 1350 nm": 4.5}, "mean_interband_ε2_from_800_to_2500_nm": 47}, "ground_state": {"method": "r²SCAN", "program": "dft", "energy_above_hull_meV_per_atom": 23, "magnetic_order": "none"}, "notes_on_the_results": {"notes": ["The free electrons' plasma energy is 4.91 eV (5.8 at 10° from a, 4.5 at 32° from c and 4.3 along b). The plasmon is given for light polarised in the direction in which the crystal conducts best. That polarisation's ε₁ first rises through zero at 2.41 eV, but with an ε₂ of 13 that is too damped to count as a plasmon. The lowest zero that is sharp, or has little loss, is the plasmon at 13.38 eV.", "Up to 8 eV, the mean ε₂ of the transitions between bands has a local peak of 22 at 3.1 eV. For light polarised in the direction in which the crystal conducts best, the ε₂ of the transitions between bands is already over 1 at 0.3 eV, the lowest energy that is looked at, so no onset is given. A clear window, in which it stays under 1 just above the plasmon, is looked for only where the plasmon lies under 5 eV.", "At 633 nm, depending on the polarisation, the reflectance runs from 55 to 63%, a contrast of 7 points by the unrounded values.", "The absorption of a small sphere of it in water has no strong, clear peak between 0.5 and 5 eV, but rises to 64 μm² per μm³ by 5 eV. The sphere's plasmon needs ε₁ near −3.5 and a small ε₂.", "From 2.29 eV to 2.66 eV, ε₁ is negative for one polarisation and positive for another, and that is the widest of several such stretches. But to count as hyperbolic it has to be larger in size than ε₂ in both, and no such range is 0.05 eV wide. Within that stretch it comes nearest at 2.43 eV, where ε is −2.5 + 15i at 39° from a and 2.5 + 16i at 17° from c."]}, "run_times": {"this_property": ["r²SCAN single point with independent-particle optics (13 atoms, 375 k-points, 153 bands, k·p interpolation between the k-points): 72 s on 16 vCPUs (AMD EPYC)."]}}